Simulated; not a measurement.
{"formula": "PbP7", "space_group": "P2_1/c", "property": "surface energy and band edges", "of": {"face": "(0 1 1)", "termination": "P, with Pb at 0.16 Å beneath it as cut"}, "method": {"name": "r²SCAN on a slab, with HSE06 for the band edges that are marked so", "program": "dft", "known_error": "In our tests on ten faces, ionisation energies were on average 0.4 eV off in HSE06 and 0.8 in r²SCAN, and up to 1.1 and 1.7 too low (MgO), and seven faces' affinities 0.3 and 0.4 eV off on average, and up to 0.9 and 1.2; the surface energy is untested."}, "notes": ["The slab is bare and stoichiometric. A learned potential (PET-OMat) chose its cut and starting positions, from which r²SCAN relaxed it, with its middle held. A reconstruction may have been missed.", "The remaining notes are on the crystal's structure and ground state.", "With spin–orbit coupling a gap in r²SCAN is usually too narrow, so it needn't be nearer the real one than the gap without."], "caution": "Some of these results are doubtful; see the notes after them.", "structure": {"cell": {"a": 9.772, "b": 6.874, "c": 12.757, "beta": 122.73}, "sites": [["Pb", "4e", 0.1979, 0.0182, 0.4368], ["P", "4e", 0.0397, 0.098, 0.8213], ["P", "4e", 0.0507, 0.0857, 0.0868], ["P", "4e", 0.2648, 0.571, 0.4032], ["P", "4e", 0.2954, 0.5499, 0.6882], ["P", "4e", 0.3616, 0.0694, 0.8002], ["P", "4e", 0.4004, 0.0845, 0.0878], ["P", "4e", 0.4134, 0.1215, 0.361]], "relaxed_in": "r²SCAN", "starting_structure": "a calculated one from the Materials Project", "slab": {"atoms": 96, "thickness_A": 17.4, "surface_cell": {"a": 9.77, "b": 13.06, "gamma": 77.3}}}, "values": {"surface_energy_J_per_m2": 0.29, "ionisation_energy_eV": 4.63, "electron_affinity_eV": 3.62, "ionisation_energy_hse06_eV": 4.78, "electron_affinity_hse06_eV": 3.44, "gap_at_face_eV": 1.0, "tensile_surface_stress_averaged_over_directions_N_per_m": 0.1, "outer_atoms_move_out_from_slab_middle_A": {"P": -1.23}}, "ground_state": {"method": "r²SCAN", "program": "dft", "energy_above_hull_meV_per_atom": 0, "magnetic_order": "none"}, "notes_on_the_results": {"notes": ["Relaxing forms new P–P bonds of 2.22 Å in place of severed ones.", "It moves P atoms by up to 1.6 Å, so the values are of a face that has rearranged, and may no longer end as it was cut.", "The cut breaks 3.2 Pb–P (3.01 to 3.22 Å) and 1.6 P–P (2.22 Å) bonds per nm², besides 4.8 Pb–P (3.31 to 3.38 Å) contacts, for the two new faces together.", "The values leave out spin–orbit coupling, which takes the crystal's gap from 1.00 to 0.89 eV, and can move both band edges.", "The remaining notes are on the crystal's structure and ground state.", "Another structure of this formula, one built by analogy in space group P1, is large and not calculated here, and lies about 8 meV per atom below the crystal by learned potentials' estimate. That is too little for an estimate to count, so the energy above the hull may be too low. The estimate rests on a structure that a learned potential relaxed, and DFT didn't.", "Spin–orbit coupling narrows the gap in r²SCAN little, if at all. In our tests on such compounds of Pb, Bi or Po, that gap was typically 20 to 30% narrower than HSE06's, which may itself be too wide."]}, "run_times": {"this_property": ["The learned potential PET-OMat, first guess at the structure, which DFT may not use (32 atoms): 11 s on 4 vCPUs (Intel Xeon).", "The learned potential PET-OMat, screening and relaxations of candidate slabs, 3 runs (at most 128 atoms): from 49 s (1 face) to 7.4 min (13 faces) on 16 vCPUs, summing to 9.9 min.", "r²SCAN relaxation in a fixed cell, 7 runs (cell with vacuum): from 19 s (64 atoms, 4 k-points, 6 steps) to 78 s (32 atoms, 24 k-points, 8 steps) on 16 vCPUs, summing to 4.9 min.", "r²SCAN single point, 10 runs: from 13 s (32 atoms, 30 k-points) to 85 s (32 atoms, 320 k-points) on 16 vCPUs, summing to 6.0 min.", "r²SCAN single point with band energies, 3 runs: from 5 s (32 atoms, 24 k-points, bands at 1 k-point) to 5.7 min (96 atoms, 40 k-points, bands at 14 k-points, cell with vacuum) on 16 vCPUs, summing to 6.6 min.", "r²SCAN single point with band energies (32 atoms, 12 k-points, bands at 1 k-point): 16 s on 4 vCPUs (Intel Xeon).", "HSE06 single point with band energies (32 atoms, 18 k-points, bands at 2 k-points): 30 s on 32 vCPUs (Intel Xeon).", "HSE06 single point, 2 runs (64 atoms, cell with vacuum): 32 s (2 k-points) and 75 s (6 k-points) on 16 vCPUs (AMD EPYC).", "Together these used 8.1 vCPU-hours.", "These runs were for 3 cuts of its faces together."]}}